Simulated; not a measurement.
{"formula": "MnTa2Se4", "space_group": "C2/m", "property": "lattice thermal conductivity", "of": {"temperature_K": 600}, "method": {"name": "the phonons' Boltzmann equation with three-phonon, four-phonon and isotope scattering but none by electrons or spins, and wave-like tunnelling between branches, on forces from r²SCAN", "program": "The DFT code, phono3py 4.13 and FourPhonon 1.3, with our own scripts for the force constants", "known_error": "In our test on six metals, against the lattice's part in published calculations that have the electrons' scattering, three came within 15% and three were about 2 to 4 times too high, and four carbides and nitrides that we checked for their high values were 4 to 9 times too high."}, "notes": ["The crystal is taken as perfectly ordered, and any mixing of its elements on one kind of site, as in a solid solution, would usually lower the conductivity, and greatly if their masses differ widely.", "The conductivity is a mean over directions, for the perfect lattice as it is at 0 K, whether or not that survives to this temperature.", "The force constants were fitted to the forces in 100 randomly displaced supercells, without the long-range forces of Born charges, which need a gap.", "In r²SCAN the crystal has no gap, or one of under 0.1 eV. Heat that electrons carry, which is most of a good metal's, is left out, and so is their scattering of phonons. In our test, InAs, InSb and black phosphorus, whose calculated gaps are under 0.1 eV, came within 13% of their measured conductivities. Cu, TiC and θ-TaN came within 15% of the lattice's part in published calculations that have that scattering, but W was 4 times as high. Al was about 2 to 3.5 times as high as published even without it. TiN, HfN, TaC and NbC, which were checked for their high values, were 4 to 9 times as high as published lattice parts.", "The strongest bonds set the cubic forces' share, which says little of a loosely held atom.", "The carriers' medians are weighted by the heat that each mode carries, and that of the free path needn't be the product of the other two. These medians follow whichever modes still carry the heat, so more scattering can raise them.", "The carriers' speed along a direction is only its part that way, and the figures that name no direction are of the mean.", "Branches are counted from the lowest at each wavevector.", "The phonons' mesh has 1,710 wavevectors, and a listed mode's share of the heat is that of all its equivalent wavevectors together. The modes nearest Γ also stand for the longer waves that the mesh misses, so their shares, and those of the lowest frequencies, depend on the mesh.", "Tunnelling between branches is in the conductivity, and is left out of the shares of the heat and of the medians.", "An element's sites are numbered in the order in which the structure lists them.", "The heat capacity and the diffusivity too are the vibrations' alone.", "The supercells' electrons are smeared by 0.2 eV, which weakens any anomaly that comes from the Fermi surface.", "Wavevectors q are in the reciprocal axes of the conventional cell.", "The values leave out spin–orbit coupling.", "The remaining notes are on the crystal's structure and ground state.", "A non-collinear magnetic order, of which none was calculated, may be lower.", "Without a U, r²SCAN can turn an insulating sulfide or selenide with moments into a metal, as r²SCAN did GaV₄S₈ in our tests, though most such metals had no gap in HSE06 either.", "r²SCAN can give a metal moments that are too large, or that the real one lacks, and can choose the wrong order."], "caution": "Some of these results are doubtful; see the notes after them.", "structure": {"cell": {"a": 14.242, "b": 3.485, "c": 6.315, "beta": 115.18}, "sites": [["Mn", "2a", 0, 0, 0], ["Ta", "4i", 0.2534, 0, 0.3175], ["Se", "4i", 0.1053, 0, 0.4536], ["Se", "4i", 0.3572, 0, 0.0203]], "relaxed_in": "r²SCAN", "starting_structure": "a calculated one from the Alexandria database"}, "values": {"conductivity_W_per_m_K": 1.6, "conductivity_by_axis_W_per_m_K": {"a": 1.0, "b": 2.1, "c": 1.7}, "principal_conductivities_W_per_m_K": [0.97, 1.7, 2.1], "isotopically_pure_conductivity_W_per_m_K": 1.6, "conductivity_in_100_nm_grains_W_per_m_K": 1.3, "conductivity_by_axis_within_one_100_nm_grain_W_per_m_K": {"a": 0.86, "b": 1.8, "c": 1.4}, "frequency_below_which_heat_is_carried_in_100_nm_grains_cm-1": {"50%": 55, "90%": 153}, "percent_of_heat_by_the_lowest_three_branches_in_100_nm_grains": 77, "lattice_thermal_diffusivity_mm2_per_s": 0.79, "isochoric_heat_capacity_MJ_per_m3_K": 2.02, "heat_carriers": {"median_free_path_nm": 10, "median_speed_km_per_s": 2.1, "median_lifetime_ps": 4.9, "percent_of_heat_capacity_that_carries_half_the_heat": 1.4}, "heat_carriers_along_the_best_direction": {"median_speed_km_per_s": 1.5, "median_lifetime_ps": 3.9, "percent_of_heat_capacity_that_carries_half_the_heat": 1.6}, "heat_carriers_along_the_worst_direction": {"median_speed_km_per_s": 1.2, "median_lifetime_ps": 6.0, "percent_of_heat_capacity_that_carries_half_the_heat": 0.56}, "frequency_below_which_heat_is_carried_cm-1": {"50%": 50, "90%": 134}, "percent_of_heat_by_frequency_cm-1": {"0 to 20": 10, "20 to 40": 29, "40 to 60": 22, "60 to 80": 15, "80 to 100": 8, "100 to 120": 3, "120 to 140": 2, "140 to 160": 2, "160 to 180": 2, "180 to 200": 3, "over 200": 3}, "percent_of_heat_by_branch": {"1": 23, "2": 28, "3": 30, "4": 2, "5": 2, "6": 2, "7 to 21": 13}, "modes_that_carry_the_most_heat": [{"branch": 3, "at": "q = (0, 1/19, 0)", "equivalent_wavevectors": 2, "frequency_cm-1": 22, "speed_km_per_s": 4.2, "lifetime_ps": 53, "percent_of_heat": 3.6}, {"branch": 3, "at": "q = (0, 0, 1/9)", "equivalent_wavevectors": 2, "frequency_cm-1": 28, "speed_km_per_s": 4.3, "lifetime_ps": 20, "percent_of_heat": 1.7}, {"branch": 3, "at": "q = (0, 1/19, 1/9)", "equivalent_wavevectors": 4, "frequency_cm-1": 36, "speed_km_per_s": 4.2, "lifetime_ps": 12, "percent_of_heat": 1.7}, {"branch": 1, "at": "q = (1/5, 1/19, 0)", "equivalent_wavevectors": 4, "frequency_cm-1": 15, "speed_km_per_s": 2.1, "lifetime_ps": 52, "percent_of_heat": 1.6}, {"branch": 3, "at": "q = (1/5, 1/19, −1/9)", "equivalent_wavevectors": 4, "frequency_cm-1": 33, "speed_km_per_s": 4.0, "lifetime_ps": 13, "percent_of_heat": 1.6}, {"branch": 3, "at": "q = (1/5, 0, 0)", "equivalent_wavevectors": 2, "frequency_cm-1": 18, "speed_km_per_s": 3.5, "lifetime_ps": 29, "percent_of_heat": 1.4}, {"branch": 3, "at": "q = (1/5, 0, −1/9)", "equivalent_wavevectors": 2, "frequency_cm-1": 27, "speed_km_per_s": 4.1, "lifetime_ps": 17, "percent_of_heat": 1.4}, {"branch": 2, "at": "q = (0, 1/19, 0)", "equivalent_wavevectors": 2, "frequency_cm-1": 14, "speed_km_per_s": 2.7, "lifetime_ps": 42, "percent_of_heat": 1.2}], "heat_capacity_weighted_anharmonic_linewidth_percent_of_frequency": 3.7, "cubic_forces_at_classical_thermal_displacements_percent_of_harmonic": 22, "four_phonon_percent_of_heat_carrying_phonons_scattering": 11, "tunnelling_percent_of_conductivity": 10}, "ground_state": {"method": "r²SCAN", "program": "dft", "energy_above_hull_meV_per_atom": 23, "magnetic_order": "antiferromagnetic"}, "notes_on_the_results": {"notes": ["The direction of the lowest principal value lies 10° from the normal to b and c.", "The forces are those of the antiferromagnetic state that was calculated, at 0 K. Its spins then have less symmetry than the crystal, so the fit averages the force constants over their domains, and misses the harmonic forces by 1.2%. Heat that the spins carry is left out, and so is their scattering of phonons. That scattering would lower the lattice's part, above all where the spins are disordered.", "The conductivity would be 14% higher without four-phonon scattering, and unchanged in the relaxation-time approximation.", "Our own correction for the longest sound waves, which phono3py's mesh samples poorly, gives 9% of the conductivity.", "The grains' walls are taken to scatter every phonon. The conductivity in grains includes 0.16 W/(m K) of tunnelling, which was calculated again with the walls' scattering added to the modes' widths. The values by axis within one grain include tunnelling.", "Tunnelling isn't calculated again for the mean values without four-phonon scattering and with one isotope of each element, but is held at 0.16 W/(m K).", "By the fitted force constants, the lowest optical mode at Γ is 88 cm⁻¹, moving the atoms mostly along b, with 86% of its kinetic energy on Mn; and the lowest mode of the waves that double the cell, at the zone-boundary point q = (1, 0, 0), is 32 cm⁻¹, moving the atoms mostly along b, with 59% of its kinetic energy on Ta and 41% on Se (24% on Se1 and 17% on Se2). Under 40 cm⁻¹ the fit can be off by tens of cm⁻¹, and can hide a weak instability. A mode can be low because its atoms are heavy, so these shares needn't show which atom is held most loosely.", "A separate calculation of its harmonic spectrum, by frozen waves, found no imaginary mode at its own wavevectors."]}, "run_times": {"this_property": ["Drawing of randomly displaced supercells: 2 s on 4 vCPUs (AMD EPYC).", "r²SCAN single point, 104 runs (spin-polarised): from 47 s (42 atoms, 18 k-points) to 4.7 min (70 atoms, 36 k-points) on 16 vCPUs (AMD EPYC), summing to 4.0 h.", "phono3py and FourPhonon, phonon Boltzmann transport with three-phonon scattering and randomly sampled four-phonon processes, after a fit of force constants to given forces (7 atoms, 1,710 three-phonon q-points): 6.6 min on 16 vCPUs (AMD EPYC).", "Together these used 65 vCPU-hours."]}}